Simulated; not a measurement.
{"formula": "Hf4AuAlN2", "space_group": "P-6m2", "property": "optical response and colour of a metal", "method": {"name": "r²SCAN", "program": "dft", "known_error": "In our tests on 21 metals, its reflectance near 633 nm missed the measured one by 4 percentage points in the median, but by 19 to 28 in copper, TiN and AuAl₂, and in an earlier test by 38 in VN."}, "notes": ["The spectrum is that of independent particles, without local fields or spin–orbit coupling. The free electrons' damping isn't calculated, but taken as 0.1 eV. The transitions between bands are smeared by 0.1 eV, and their lifetimes, which would smooth peaks and dips, are left out.", "A reflectance is a flat surface's at normal incidence, and the colour is that of its mirror reflection in daylight. They and ε are means over polarisations. The film is free-standing and has that mean ε, and the sunlight is AM1.5G. The sphere is far smaller than the wavelength, and a value for a range is a mean over photon energy. The dip is the lowest clear local minimum from 390 to 750 nm, and its place is only rough.", "The lowest plasmon is taken as the first energy at which ε₁ rises through zero with an ε₂ under 2, or under 5 if that zero is sharp. The strongest peak of energy loss can lie far higher. Over 8 eV ε₁ often grazes zero, so the plasmon can be many eV wide, and another zero could have counted. Its energy hasn't been tested against measurement."], "structure": {"cell": {"a": 3.219, "c": 14.042}, "sites": [["Hf", "2g", 0, 0, 0.3383], ["Hf", "2h", "1/3", "2/3", 0.1589], ["Au", "1a", 0, 0, 0], ["Al", "1d", "1/3", "2/3", 0.5], ["N", "2i", "2/3", "1/3", 0.2463]], "relaxed_in": "r²SCAN", "starting_structure": "a calculated one from the Open Quantum Materials Database"}, "values": {"unscreened_plasma_energy_of_free_electrons_eV": 3.6, "least_unscreened_plasma_energy_over_polarisations_eV": 1.95, "polarisation_of_plasmon_and_onset": "across c", "lowest_plasmon_eV": 15.34, "interband_onset_eV": null, "reflectance_percent": {"450 nm": 50, "550 nm": 48, "633 nm": 54, "650 nm": 56}, "permittivity_at_633_nm": {"ε1": -1.6, "ε2": 18}, "dip_in_reflectance": {"wavelength_nm": 540, "reflectance_percent": 48}, "interband_ε2": {"0.5 eV": 27, "0.75 eV": 33, "1 eV": 32, "1.25 eV": 33, "1.5 eV": 34, "2 eV": 17, "3 eV": 14, "5 eV": 5.7}, "plasmonic_quality_−ε1/ε2_at_633_nm": 0.09, "colour_CIELAB": {"L*": 76, "a*": 2, "b*": -1, "C*": 2}, "sunlight_absorbed_by_an_opaque_piece_percent": 44, "daylight_through_a_10_nm_film_percent": 26, "width_of_hyperbolic_range_eV": 0.0, "absorption_of_a_small_sphere_in_water_um2_per_um3": {"400 to 700 nm": 15, "700 to 1350 nm": 4.1}, "mean_interband_ε2_from_800_to_2500_nm": 32}, "ground_state": {"method": "r²SCAN", "program": "dft", "energy_above_hull_meV_per_atom": 72, "magnetic_order": "none"}, "notes_on_the_results": {"notes": ["The free electrons' plasma energy is 3.60 eV (4.2 across c and 2.0 along c). The plasmon is given for light polarised across c, where the crystal conducts best. That polarisation's ε₁ first rises through zero at 0.59 eV, but with an ε₂ of 34 that is too damped to count as a plasmon. The lowest zero that is sharp, or has little loss, is the plasmon at 15.34 eV.", "Up to 8 eV, the mean ε₂ of the transitions between bands has local peaks of 36 at 0.7 eV and 35 at 1.2 eV. For light polarised across c, the ε₂ of the transitions between bands is already over 1 at 0.3 eV, the lowest energy that is looked at, so no onset is given. A clear window, in which it stays under 1 just above the plasmon, is looked for only where the plasmon lies under 5 eV.", "At 633 nm, by axis, ε is −2.5 + 16i across c and 0.18 + 22i along c. Depending on the polarisation, it reflects 53% across c and 55% along c, a contrast of 2 points.", "Between 0.5 and 5 eV, a small sphere of it in water absorbs with its most prominent peak at 4.52 eV, where its cross-section for each volume is 64 μm² per μm³ and ε is −0.20 + 5.6i for the polarisation that absorbs most. The sphere's plasmon needs ε₁ near −3.5 and a small ε₂.", "From 2.46 eV to 3.18 eV, ε₁ is negative for one polarisation and positive for another, and that is the widest of several such stretches. But to count as hyperbolic it has to be larger in size than ε₂ in both, and no such range is 0.05 eV wide. Within that stretch it comes nearest at 2.96 eV, where ε is −2.2 + 13i across c and 2.1 + 15i along c."]}, "run_times": {"this_property": ["r²SCAN single point with independent-particle optics (8 atoms, 588 k-points, 128 bands, k·p interpolation between the k-points): 95 s on 4 vCPUs (AMD EPYC)."]}}